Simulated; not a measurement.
{"formula": "ScFeNiSi2", "space_group": "I-4m2", "property": "electric field gradients and quadrupole couplings", "method": {"name": "r²SCAN", "program": "our DFT code", "known_error": "In our tests on 74 crystals, none a known magnet or with a U, 83 quadrupole couplings lay typically 10% from the measured ones, but small ones can be far off, and in four salts with nearly degenerate d orbitals Fe's Mössbauer splittings were mostly 1.6 to 3 times too large."}, "notes": ["The gradients are for atoms at rest. Vzz is the tensor's principal value of largest size. A coupling is the size of eQVzz/h, for the isotope's tabulated quadrupole moment Q (Stone, IAEA, INDC(NDS)-0833, 2021).", "The gradient at Ni is less sure than the known error says. In our repeats of gradients over 0.3 × 10²¹ V/m² that passed our other checks, our DFT code's and VASP's sizes differed by over a quarter at 17 of 48 sites of Ni and 12 of 44 of Ir, against 4% of all others.", "The gradients are those of the magnetic state, whose order, uneven filling of the orbitals or slight distortion can give a site a gradient or an asymmetry that the structure's symmetry forbids. Where it makes a site's atoms differ, the largest is given. An NQR line leaves out the hyperfine field of that order, which would split it.", "The remaining notes are on the crystal's structure and ground state.", "r²SCAN puts the magnetic metals Cr, Fe and Co too low in energy beside many of their compounds, so one that has been made can seem unstable, most of all where that element is among its competing phases.", "r²SCAN can give a metal moments that are too large, or that the real one lacks, and can choose the wrong order."], "caution": "Some of these results are doubtful; see the notes after them.", "values": {"sites": {"Sc": {"Vzz_1e21_V_per_m2": -1.21, "asymmetry": 0.01, "Vzz_axis": "along c", "isotope": "45Sc", "quadrupole_coupling_size_MHz": 6.45, "highest_NQR_line_MHz": 1.38}, "Fe": {"Vzz_1e21_V_per_m2": 1.95, "asymmetry": 0.48}, "Ni": {"Vzz_1e21_V_per_m2": 1.04, "asymmetry": 0.54, "isotope": "61Ni", "quadrupole_coupling_size_MHz": 4.05, "highest_NQR_line_MHz": 2.12}, "Si": {"Vzz_1e21_V_per_m2": -1.61, "asymmetry": 0.63}}}, "structure": {"cell": {"a": 3.836, "c": 9.466}, "sites": [["Sc", "2a", 0, 0, 0], ["Fe", "2c", 0, 0.5, 0.25], ["Ni", "2d", 0, 0.5, 0.75], ["Si", "4e", 0, 0, 0.3752]], "relaxed_in": "r²SCAN", "starting_structure": "a calculated one from the Alexandria database"}, "ground_state": {"method": "r²SCAN", "program": "our DFT code", "energy_above_hull_meV_per_atom": 43, "magnetic_order": "antiferromagnetic"}, "notes_on_the_results": {"notes": ["At Fe, Ni and Si, a coarser mesh of k-points may change the gradient by up to a quarter, or by 0.04 × 10²¹ V/m² where it is small.", "The remaining notes are on the crystal's structure and ground state.", "In its magnetic order, a distortion strains the crystal by up to 0.2%, which is averaged out in the structure that is given."]}, "run_times": {"this_property": ["Our DFT code, r²SCAN single point with electric field gradients, 2 runs (10 atoms, spin-polarised): 66 s (1,344 k-points) and 2.1 min (2,700 k-points) on 16 vCPUs (AMD EPYC)."]}}